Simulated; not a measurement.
{"formula": "K3Gd(C2O4)3·3H2O", "space_group": "P-1", "property": "band gap", "method": {"name": "HSE06, without phonons or spin–orbit coupling", "program": "dft", "known_error": "In our tests on crystals other than halides to which it gave 4 to 6 eV, HSE06 missed 14 measured band gaps by 0.4 eV on average, nearly always too narrow, and 28 edges of absorption by as much, either way."}, "notes": ["The least direct gap is taken within one spin.", "HSE06's band edges were sought on its k-mesh, at points where the ground state's bands lie at or near their edges, and where its own levels pointed to a narrower gap. So a place that symmetry doesn't fix is usually taken from those bands, and is only rough.", "HSE06 with spin–orbit coupling isn't set up here for magnets.", "Coordinates of k are in the reciprocal axes of the conventional cell.", "The remaining notes are on the crystal's structure and ground state.", "r²SCAN+rVV10 can choose the wrong magnetic order, or give one to a crystal that really has none."], "caution": "The crystal's structure or ground state is in some doubt; see the notes after the results.", "structure": {"cell": {"a": 8.377, "b": 9.208, "c": 9.579, "alpha": 98.32, "beta": 90.16, "gamma": 96.03}, "sites": [["K", "2i", 0.0449, 0.3136, 0.3892], ["K", "2i", 0.2932, 0.139, 0.1115], ["K", "2i", 0.3443, 0.7888, 0.3012], ["Gd", "2i", 0.2317, 0.3561, 0.7771], ["H", "2i", 0.1377, 0.857, 0.9731], ["H", "2i", 0.2707, 0.1044, 0.5332], ["H", "2i", 0.2705, 0.7604, 0.9955], ["H", "2i", 0.3751, 0.2415, 0.4987], ["H", "2i", 0.377, 1.0121, 0.7943], ["H", "2i", 0.4265, 0.8846, 0.6869], ["C", "2i", 0.0342, 0.4588, 0.0566], ["C", "2i", 0.0343, 0.9227, 0.322], ["C", "2i", 0.0703, 0.0238, 0.7906], ["C", "2i", 0.3248, 0.6143, 0.6002], ["C", "2i", 0.4706, 0.5772, 0.0002], ["C", "2i", 0.4928, 0.5789, 0.6493], ["O", "2i", -0.0018, 0.7906, 0.3433], ["O", "2i", 0.0126, 0.5087, 0.8194], ["O", "2i", 0.0263, 0.9039, 0.8311], ["O", "2i", 0.1304, 0.3668, 0.0162], ["O", "2i", 0.146, 0.0111, 0.3791], ["O", "2i", 0.1954, 0.1088, 0.8326], ["O", "2i", 0.2128, 0.5094, 0.5967], ["O", "2i", 0.2127, 0.838, 0.0456], ["O", "2i", 0.3091, 0.7389, 0.5703], ["O", "2i", 0.3375, 0.1912, 0.5791], ["O", "2i", 0.3497, 0.5846, 0.9254], ["O", "2i", 0.3891, 0.327, 0.3536], ["O", "2i", 0.4521, 0.3151, 0.9246], ["O", "2i", 0.47, 0.9636, 0.7607], ["O", "2i", 0.4942, 0.4548, 0.6894]], "relaxed_in": "r²SCAN+rVV10", "starting_structure": "a calculated one from the Materials Project"}, "values": {"band_gap_eV": 4.91, "gap_type": "indirect", "valence_top_at": "zone-boundary point k = (0, 0.5, 0)", "conduction_bottom_at": "zone-boundary point k = (0, 0, 0.5)", "least_direct_gap_eV": 4.94, "least_direct_gap_at": "near k = (0.11, 0.35, −0.33)", "band_gap_with_spin_orbit_eV": null}, "ground_state": {"method": "r²SCAN+rVV10", "program": "dft", "energy_above_hull_meV_per_atom": 50, "band_gap_eV": 3.57, "magnetic_order": "ferromagnetic", "kind_of_order_is_decided_in_this_method": false}, "notes_on_the_results": {"notes": ["Both edges belong to the minority spin.", "The remaining notes are on the crystal's structure and ground state.", "The magnetic order is undecided, since the lowest states are too close to rank with confidence."]}, "run_times": {"this_property": ["HSE06 single point with band energies (62 atoms, 8 k-points, bands at 5 k-points, spin-polarised): 78 s on 32 vCPUs (AMD EPYC)."]}}